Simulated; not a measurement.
{"property": "adsorption energy", "adsorbate": "AcOH", "adsorbate_name": "acetic acid", "adsorbate_formula": "C2H4O2", "surface": "bare Cu(100)", "series": ["Adsorption of AcOH on bare Cu, changing the face"], "definition": "The energy of the slab with one adsorbate, less those of the relaxed clean slab and the free adsorbate, so that a negative one means binding. It has no zero-point, thermal or spin–orbit term.", "method": "Plane-wave PAW DFT, with a dipole correction and Gaussian smearing of 0.2 eV, extrapolated to none. r²SCAN+rVV10 relaxed the slabs at a cutoff of 570 eV with a shifted 2×2 mesh, and their energies are single points with a shifted 4×4 mesh. rev-vdW-DF2 and vdW-DF2 each relaxed the lowest structure and its references again, with no search of its own (so a looser form may be lower in it) and with the slab scaled to its own lattice, at 510 eV (570 for vdW-DF2). The free adsorbate is in a box, at Γ with 0.01 eV of smearing. The DFT code's cutoffs are the middle of a smooth edge, and its single points have its search for lower electronic states. The slab's runs have no spin.", "slab": "The slab was cut from the bulk crystal, with 4 atomic layers. The lowest 2 are held at the bulk's places. Its cell has 64 Cu, and one adsorbate on one side, which is 0.99 per nm².", "search": "The learned potential PET-MAD with D3 and another learned potential proposed poses from 240 starts and 48 further moves. DFT took a few steps in 10 trials, and went on to relax 3. The search was for the whole molecule, and didn't look for its reactions, whose products may lie much lower. Starts were put in contact, so a barrier may lie between the gas and a structure here.", "known_errors": "Against 16 measured energies of NH₃ and small organic molecules on Cu, Ag, Au and Pt, r²SCAN+rVV10 failed our check. It missed them by 0.22 eV on average (31% of their mean), always binding too strongly, and changes between like cases by 0.22 eV (42%). The other methods' errors in the energies were 11% in rev-vdW-DF2, 34% in vdW-DF2 and 55% in RPBE (4 cases). Against the RPA on its own structures, on Cu, Ru, Mo and TiN, r²SCAN+rVV10 bound molecules more strongly by 0.42 eV on average (44%, in 38 cases), and atoms and radicals by 0.45 eV (12%, in 17). rev-vdW-DF2 did so by 21% and 13%. In 70 random cases, two searches that were at least as thorough as this one differed by over 0.05 eV in five (by up to 1.2 eV, or about 50%), and in a sixth only one of them found a minimum with the molecule whole. So a lower structure is missed in a few per cent or more. In 25 cases, 1.3 to 2 times the area moved the energy by 0.02 eV on average (1%), and 0.19 at most. On ten metallic faces two more held layers moved CO's and O's energies by 0.06 eV on average (2%), and by 0.13 at most.", "adsorption_energy_eV": {"r²SCAN+rVV10": -0.78, "rev-vdW-DF2": -0.58, "vdW-DF2": -0.41}, "agreement": "The 3 functionals agree on the sign. They span 0.37 eV, or 47% of r²SCAN+rVV10's value.", "log10_of_the_desorption_rate_per_s": {"about": "Only an estimate, which takes the binding energy for the barrier. Its prefactor of 1e16 per second is assumed, and could be off by two or three powers of ten. Each 0.1 eV of error in the energy is about another, and r²SCAN+rVV10 mostly binds too strongly, so the true rate is probably higher, and may lie outside the range. A reaction may come first.", "150 °C": {"r²SCAN+rVV10": 7, "range_over_the_functionals": [7, 11]}, "300 °C": {"r²SCAN+rVV10": 9, "range_over_the_functionals": [9, 12]}}, "in_r²SCAN+rVV10": {"geometry": {"about": "A bond here is a distance within 0.4 Å of the sum of two covalent radii, or 0.3 Å with H.", "binding": "1 of its O is bonded to 1 Cu of the surface.", "bonds_to_the_surface": {"adsorbate O (which had bonds to 1 C) to surface Cu": {"ang": [2.06], "bond_index_ICOBI": [0.14]}}, "height_of_its_lowest_O_over_the_outermost_Cu_ang": 2.14, "its_most_changed_bonds_free_and_adsorbed_ang": {"C–O": [[1.356, 1.319], [1.203, 1.229]], "O–H": [[0.968, 0.993]], "C–C": [[1.496, 1.49]]}, "largest_move_in_the_slab_but_for_H_ang": {"Cu": 0.12}, "shortest_distance_to_its_periodic_images_ang": 8.31}, "parts_of_the_energy_eV": {"straining_the_slab": 0.04, "straining_the_adsorbate": 0.07, "joining_the_two_in_those_shapes": -0.89}, "rVV10's_term_within_the_whole_eV": -0.24, "bader_charges_e": {"net_on_the_adsorbate's_atoms": -0.04, "at_its_closest_bonds_before_and_after": {"adsorbate O (which had bonds to 1 C)": [-1.23, -1.25], "surface Cu": [-0.02, 0.19]}}, "dipole_of_the_free_adsorbate_debye": 1.77, "work_function_clean_and_covered_eV": [4.66, 3.72], "d_band_centre_of_the_clean_site_from_the_fermi_level_eV": {"Cu": -2.5}, "structure": {"about": "In Å, from the slab's nearest atom, with z along the outward normal.", "cell_ang": [[10.07, 0.0, 0.0], [0.0, 10.07, 0.0], [0.0, 0.0, 26.0]], "adsorbate": ["C -0.01 -0.11 4.39", "C -0.30 0.25 2.97", "O 0.27 -0.28 2.02", "O -1.24 1.17 2.84", "H 0.07 0.79 4.99", "H 0.89 -0.71 4.44", "H -0.85 -0.69 4.77", "H -1.40 1.35 1.88"], "nearest_atoms_of_the_slab": ["Cu 0.00 0.00 0.00", "Cu -2.50 2.50 -0.13", "Cu -2.53 -0.01 -0.13", "Cu 0.01 2.53 -0.13", "Cu 0.01 -2.57 -0.12", "Cu 2.57 -0.01 -0.12", "Cu -1.23 1.23 -1.84", "Cu 2.54 -2.54 -0.13", "Cu 1.26 -1.26 -1.83", "Cu -2.51 -2.53 -0.12"]}}, "as_the_other_functionals_relaxed_it": {"rev-vdW-DF2": {"lattice_longer_by_percent": 1.3, "bond_from_its_O_to_Cu_ang": 2.09}, "vdW-DF2": {"lattice_longer_by_percent": 5.4, "bond_from_its_O_to_Cu_ang": 2.23}}, "orbital_levels_from_the_vacuum_eV": {"about": "An empty level within 1.2 eV of the vacuum is left out.", "r²SCAN+rVV10": {"free_adsorbate": {"highest_filled": -6.82}}}, "runs_below": "They are those on the slab with its adsorbate, and any that ran out of memory. The references' had like inputs, and are left out with their warnings. The first steps were stopped after six on purpose, which the DFT code can call a failure.", "run_times": ["relaxations with a learned potential, and not DFT (72 atoms): 46 s on one shared H100.", "search for poses with the learned potential PET-MAD-S 1.6.0 and D3 (72 atoms): 1,297 s on 16 vCPUs (AMD EPYC).", "r²SCAN+rVV10 first steps from several poses in the DFT code, 3 runs (72 atoms): 474 to 1,082 s each on 8 vCPUs (AMD EPYC).", "r²SCAN+rVV10 relaxation, 3 runs (72 atoms): 77 to 1,240 s each on 8 vCPUs (AMD EPYC).", "r²SCAN+rVV10 single point (72 atoms): 533 s on 16 vCPUs (AMD EPYC).", "rev-vdW-DF2 relaxation (72 atoms): 504 s on 8 vCPUs (AMD EPYC).", "rev-vdW-DF2 single point (72 atoms): 112 s on 16 vCPUs (AMD EPYC).", "vdW-DF2 relaxation (72 atoms): 618 s on 8 vCPUs (AMD EPYC).", "vdW-DF2 single point (72 atoms): 83 s on 16 vCPUs (AMD EPYC)."]}